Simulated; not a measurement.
{"formula": "CaZrSe3", "space_group": "Pnma", "property": "band gap", "method": {"name": "HSE06, without phonons or spin–orbit coupling, but for the values that name the coupling", "program": "dft", "known_error": "In our tests on 27 semiconductors to which it gave under 1 eV, HSE06 missed the measured gap by 0.2 eV on average."}, "structure": {"cell": {"a": 8.746, "b": 3.864, "c": 14.565}, "sites": [["Ca", "4c", 0.101, 0.25, 0.201], ["Zr", "4c", 0.3068, 0.25, 0.9545], ["Se", "4c", 0.0023, 0.25, 0.3945], ["Se", "4c", 0.1749, 0.25, 0.7934], ["Se", "4c", 0.3419, 0.25, 0.543]], "relaxed_in": "r²SCAN+rVV10", "starting_structure": "a calculated one from the Alexandria database"}, "values": {"band_gap_eV": 0.86, "gap_type": "direct", "valence_top_at": "Γ", "conduction_bottom_at": "Γ", "least_direct_gap_eV": 0.86, "band_gap_with_spin_orbit_eV": 0.82}, "ground_state": {"method": "r²SCAN+rVV10", "program": "dft", "energy_above_hull_meV_per_atom": 65, "band_gap_eV": 0.49, "magnetic_order": "none"}, "notes_on_the_results": {"notes": ["The gap with spin–orbit coupling is HSE06's, less the 0.04 eV that the coupling takes from the gap in r²SCAN on this structure."]}, "run_times": {"this_property": ["HSE06 single point with band energies (20 atoms, 32 k-points, bands at 2 k-points): 57 s on 32 vCPUs (AMD EPYC).", "r²SCAN single point, 2 runs (20 atoms): 13 s (20 k-points) and 68 s (84 k-points) on 4 vCPUs (Intel Xeon).", "r²SCAN single point with band energies (20 atoms, 48 k-points, bands at 90 k-points): 16 s on 16 vCPUs (AMD EPYC).", "r²SCAN single point with band energies (20 atoms, 48 k-points, bands at 5 k-points): 28 s on 4 vCPUs (Intel Xeon).", "r²SCAN+SOC single point with band energies (20 atoms, 36 k-points, with a search for the band edges over many further k-points): 66 s on 16 vCPUs (Intel Xeon).", "Together these used 60 vCPU-minutes.", "Of these, the runs added for a study of the band edges with spin–orbit coupling (methods run: r²SCAN, r²SCAN+SOC) used 29 vCPU-minutes.", "A calculation may also rest on runs that weren't added for it."]}}